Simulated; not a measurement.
{"formula": "C10H21NO7Zn", "space_group": "P-1", "property": "spin–orbit splittings at the band edges", "method": {"name": "r²SCAN with spin–orbit coupling", "program": "dft", "known_error": "In our tests on 11 semiconductors with no atom heavier than tellurium, r²SCAN's split-off energies were typically 5% under the measured ones (in Carrier and Wei, arXiv:cond-mat/0403409), while its gaps are usually too narrow, and its spin splittings have had only one test against measurement (Sakano et al., arXiv:1205.3005)."}, "notes": ["The bands, and so the gap, were made self-consistent with spin–orbit coupling, with no atom moved.", "The crystal has an inversion, which with time reversal keeps every level twofold, so no band's spins are split.", "Coordinates of k are in the reciprocal axes of the conventional cell.", "The remaining notes are on the crystal's structure and ground state.", "In a crystal of molecules, the gap in r²SCAN+rVV10 was typically 35 to 45% narrower than by G₀W₀ in our tests."], "values": {"r²SCAN_gap_without_the_coupling_eV": 5.3, "r²SCAN_gap_with_the_coupling_eV": 5.3, "valence_top_at": "Γ", "conduction_bottom_at": "zone-boundary point k = (0.5, 0.5, 0)", "valence_spin_splitting_meV": 0, "valence_spin_splitting_coefficient_α_eV_Å": 0, "conduction_spin_splitting_meV": 0, "conduction_spin_splitting_coefficient_α_eV_Å": 0}, "structure": {"cell": {"a": 5.983, "b": 10.358, "c": 10.938, "alpha": 73.17, "beta": 77.8, "gamma": 84.89}, "sites": [["N", "2i", 0.0265, 0.168, 0.1636], ["H", "2i", 0.061, 0.4474, 0.6962], ["H", "2i", 0.1142, 0.5913, 0.4002], ["H", "2i", 0.0633, 0.9546, 0.1879], ["H", "2i", 0.0856, 0.6059, 0.0368], ["H", "2i", 0.1436, 0.9897, 0.6936], ["H", "2i", 0.1124, 0.6985, 0.2436], ["H", "2i", 0.1525, 0.1712, 0.8932], ["H", "2i", 0.1674, 0.9071, 0.4066], ["H", "2i", 0.1872, 0.8446, 0.9674], ["H", "2i", 0.2395, 0.3129, 0.0246], ["H", "2i", 0.2718, 0.0266, -0.0057], ["H", "2i", 0.3014, 0.5282, 0.8238], ["H", "2i", 0.2332, 0.2636, 0.5404], ["H", "2i", 0.3246, 0.8308, 0.8106], ["H", "2i", 0.3292, 0.1289, 0.4074], ["H", "2i", 0.3761, 0.0007, 0.2789], ["H", "2i", 0.3797, 0.617, 0.9627], ["H", "2i", 0.3821, 0.1758, 0.1161], ["H", "2i", 0.4206, 0.2461, 0.6506], ["H", "2i", 0.3836, 0.405, 0.5416], ["H", "2i", 0.4888, 0.7387, 0.1594], ["Zn", "2i", 0.0047, 0.2847, 0.2937], ["C", "2i", 0.0274, 0.027, 0.2458], ["C", "2i", 0.1021, 0.593, 0.3012], ["C", "2i", 0.1826, 0.7958, 0.8916], ["C", "2i", 0.2009, 0.0041, 0.3336], ["C", "2i", 0.206, 0.6438, 0.9452], ["C", "2i", 0.2393, 0.2033, 0.0652], ["C", "2i", 0.2812, 0.136, 0.9549], ["C", "2i", 0.3026, 0.5124, 0.2502], ["C", "2i", 0.4071, 0.7392, 0.5427], ["C", "2i", 0.3934, 0.2969, 0.5519], ["O", "2i", 0.1607, 0.5809, 0.8532], ["O", "2i", 0.1741, 0.1098, 0.3959], ["O", "2i", 0.2246, 0.6732, 0.5655], ["O", "2i", 0.2811, 0.3918, 0.2507], ["O", "2i", 0.4191, 0.8323, 0.5924], ["O", "2i", 0.5045, 0.1627, 0.8793], ["O", "2i", 0.4941, 0.568, 0.2101]], "relaxed_in": "r²SCAN+rVV10", "starting_structure": "a measured one from the Crystallography Open Database"}, "ground_state": {"method": "r²SCAN+rVV10", "program": "dft", "energy_above_hull_meV_per_atom": 129, "magnetic_order": "none"}, "notes_on_the_results": {"notes": ["Without the coupling, neither edge is a threefold level that lies clear of the other bands, so no split-off energy is given.", "The remaining notes are on the crystal's structure and ground state.", "Its volume ends 7% smaller than in the measured structure from which it began. The calculation leaves out thermal and zero-point expansion."]}, "run_times": {"this_property": ["r²SCAN single point, 2 runs (80 atoms): 21 s (16 k-points) and 31 s (72 k-points) on 16 vCPUs (Intel Xeon).", "r²SCAN single point with band energies, 3 runs (80 atoms, 16 k-points): from 16 s (bands at 15 k-points) to 61 s (bands at 44 k-points) on 16 vCPUs, summing to 2.2 min.", "r²SCAN+SOC single point with band energies (80 atoms, 16 k-points, with a search for the band edges over many further k-points): 48 s on 16 vCPUs (Intel Xeon).", "Together these used 62 vCPU-minutes."]}}